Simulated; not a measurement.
{"formula": "CaOs2P2", "space_group": "I4/mmm", "property": "Mössbauer parameters", "of": {"nucleus": "189Os"}, "method": {"name": "r²SCAN", "program": "dft", "known_error": "These runs use's own PAW data, which differ from the ground state's."}, "notes": ["The parameters are for atoms at rest. Velocities are for the γ ray of 36.2 keV. The coupling is eQVzz, for the ground level's tabulated quadrupole moment Q of +860 mb (Stone, IAEA, INDC(NDS)-0833, 2021).", "The isomer shift is against a source of ¹⁸⁹Ir, from the density at the nucleus by a straight line that is fitted to the measured shifts of 5 sites. So few sites, none of them in an alloy, make the known error itself unsure, and three of them are complex ions, which we calculated in salts of our own choice. We haven't compared this nucleus's calculated couplings with measured ones.", "Spin–orbit coupling is left out, which can move the gradients at and beside Os. In our tests it moved some heavy elements' by next to nothing, and Bi's in Bi₂Se₃ by over half."], "values": {"sites": {"Os": {"isomer_shift_mm_per_s": 0.76, "quadrupole_coupling_mm_per_s": 8.7, "Vzz_1e21_V_per_m2": 12.2, "asymmetry": 0, "Vzz_axis": "along c"}}}, "structure": {"cell": {"a": 4.083, "c": 9.737}, "sites": [["Ca", "2a", 0, 0, 0], ["Os", "4d", 0, 0.5, 0.25], ["P", "4e", 0, 0, 0.3667]], "relaxed_in": "r²SCAN", "starting_structure": "a calculated one, made by putting other elements into a structure from the Materials Project or the Crystallography Open Database and relaxing it with the learned potential PET-OMat"}, "ground_state": {"method": "r²SCAN", "program": "dft", "energy_above_hull_meV_per_atom": 0, "magnetic_order": "none"}, "notes_on_the_results": {"notes": ["By Löwdin's projections in the DFT code, Os's d orbitals hold 7.32 electrons, and dxy + dx²−y² − (dxz + dyz)/2 − dz² is −0.25, with z along the axis of Vzz. These counts move charge from anions to cations, so they compare only between sites with like neighbours, and to about 0.03 electron. A positive imbalance makes Vzz more positive, but uneven p orbitals, which aren't counted, often outweigh it."]}, "run_times": {"this_property": ["r²SCAN single point with electric field gradients (5 atoms, 4,800 k-points): 16 s on 4 vCPUs (Intel Xeon).", "r²SCAN single point with electric field gradients on a coarser k-mesh as a check (5 atoms, 2,304 k-points): 14 s on 4 vCPUs (Intel Xeon).", "r²SCAN single point (5 atoms, 1,125 k-points): 14 s on 4 vCPUs (Intel Xeon).", "Together these used 2.9 vCPU-minutes."]}}